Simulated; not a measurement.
{"title": "PH₂* → PH* + H*, at the two atoms of one dimer (Ge–PH₂ and Ge–H) on Si(001)-2×1, with its top layer of Ge", "sort": "decomposition of an adsorbed fragment", "process": "epitaxy on Si from the vapour, or its doping, pretreatment or contamination", "equation": "PH₂* → PH* + H*", "surface": "Si(001)-2×1, with its top layer of Ge: rows of dimers, eight to a cell. It is clean but for the reacting site. The site is the two atoms of one dimer (Ge and Ge), of which the first bears PH₂ and the second H. In the equation, * marks a group on the surface.", "series": [{"series": "decomposition of an adsorbed fragment, as the reaction changes (crystal: Si; face: (001)-2×1; cover of the other sites: none; site: the two atoms of one dimer; other atom's group: H; top layers: with its top layer of Ge)", "what_changes": "the reaction", "here": "PH₂* → PH* + H*, at the two atoms of one dimer (Ge–PH₂ and Ge–H)"}, {"series": "decomposition of an adsorbed fragment, as the top layers change (reaction: PH₂* → PH* + H*; crystal: Si; face: (001)-2×1; cover of the other sites: none; site: the two atoms of one dimer; other atom's group: H)", "what_changes": "the top layers", "here": "with its top layer of Ge, at the two atoms of one dimer (Ge–PH₂ and Ge–H)"}], "method": {"slab": "The slab has 7 atomic layers, and was built at the bulk's r²SCAN+rVV10 lattice constants. Its lowest two layers are held, as is the underside's ending of H. The top's reconstruction and cover were chosen, and weren't tested against others. For this record DFT relaxed all but the 64 held atoms of the slab's 148 (Ge₁₆Si₉₆PH₃₅), in a periodic cell of 15.37 by 15.37 Å at 90° (2.36 nm²) that is 25 Å high.", "dft": "Plane-wave PAW DFT in our DFT code, with a cutoff of 510 eV (around which the plane waves fade out), the single k-point (0.25, 0.25), Gaussian smearing of 0.02 eV and a dipole correction. Structures were converged on r²SCAN+rVV10's own forces, to 0.03 eV/Å unless a doubt says otherwise, by our optimiser, in which a learned potential only chooses the next point. Each energy is then a single point with a search for lower electronic states, magnetic ones included. The values in HSE06-D3(BJ), rev-vdW-DF2 and RPBE are such single points on r²SCAN+rVV10's structures, and not those methods' own minima or saddles. RPBE has no dispersion term, so can put a state that dispersion binds, as it does a large adsorbed molecule, far too high.", "search": "Paths were searched with the potential PET-MAD (PET-MAD-S 1.6, learned from r²SCAN without spin), with D3(BJ) added. From 16 choices of reacting atoms it relaxed 111 poses with the bonds half made, tried to climb from 16 of them to saddles, and drove the bonds from 10 other starts, and found 6 paths, repeats included. The choices were of these sorts: the group's H moves to a surface Ge atom that is two bonds from its site, and its P atom bonds to a surface Ge atom that is bonded to its site; the group's H moves to a surface Ge atom that is two bonds from its site, and its P atom bonds to a surface Ge atom that is two bonds from its site; the group's H moves to a surface Ge atom that is two bonds from its site, and its P atom bonds to a surface Ge atom that is three or more bonds from its site; the group's H moves to a surface Ge atom that is three or more bonds from its site, and its P atom bonds to a surface Ge atom that is bonded to its site; the group's H moves to a surface Ge atom that is three or more bonds from its site, and its P atom bonds to a surface Ge atom that is two bonds from its site; the group's H moves to a surface Ge atom that is three or more bonds from its site, and its P atom bonds to a surface Ge atom that is three or more bonds from its site. 3 of the lowest paths were then tried in DFT. The record gives one that runs downhill from the gas if there is one, and otherwise the lowest, preferring those without side reactions. Each saddle has a negative curvature in DFT, and was followed down on both sides. A lower path, or another reaction altogether, may exist.", "zero_point_terms": "They are harmonic, from the vibrations of 12 atoms at and around the reacting bonds, with all the others held. Each is for r²SCAN+rVV10's own states, and needn't suit a method whose value is between others.", "warnings": "The optimiser's points go through the program's interface for dynamics, which can warn of a trajectory's energy whenever the search jumps to an unrelated structure. A real change of electronic state at a given structure shows against its single point, and is then listed as a doubt."}, "known_errors": ["This sort of step missed our check against measurements. Against a barrier that we estimated from the measured lifetime of SiH₃ on Si(001) and an assumed prefactor, with zero-point terms added and the lowest of our mechanisms, r²SCAN+rVV10 was 0.34 eV too low (36% of its size). On the same structures the error was 0.34 eV (37%) in HSE06-D3(BJ), 0.53 eV (56%) in rev-vdW-DF2, 0.40 eV (43%) in RPBE.", "In 94 random steps of this kind, a second search with two to four times the tries found a path more than 0.1 eV lower, or one with no barrier, in 6, where barriers averaged 1.0 eV. Six slower ones hadn't ended, and neither search can find a mechanism that wasn't among its routes.", "On our structures, mostly of non-metals, VASP's single points repeated 133 of r²SCAN+rVV10's barriers to 0.008 eV on average (1% of their mean size), and 159 reaction energies to 0.012 eV (1%). A finer k-mesh moved such values by under 0.01 eV on average (under 1%), and by 0.17 eV at most.", "Energies are electronic ones, extrapolated to no smearing, with no zero-point, thermal or entropy terms and no spin–orbit coupling. They hold for this slab and coverage, and the slab's size wasn't varied for this case."], "doubts": ["Some of these results are doubtful; see the notes after them."], "reacting_bonds": {"site_and_mechanism": "the group's H moves to a surface Ge atom that is two bonds from its site, and its P atom bonds to a surface Ge atom that is two bonds from its site", "bonds_to_form": ["H148–Ge7", "P146–Ge15"], "bonds_to_break": ["P146–H148"]}, "outcome": "Two saddles were found on the path.", "values": [{"quantity": "barrier", "definition": "The energy of saddle 1 less that of the surface before the step. It's the path's largest rise from a minimum to a later saddle.", "eV": {"r²SCAN+rVV10": 1.16, "HSE06-D3(BJ)": 1.31, "rev-vdW-DF2": 1.31, "RPBE": 1.36}, "agreement": "The slab's 3 methods with dispersion span 0.15 eV, or 13% of r²SCAN+rVV10's value.", "zero_point_term_to_add_eV": {"r²SCAN+rVV10": -0.11}}, {"quantity": "reverse barrier", "definition": "The energy of saddle 1 less that of the path's end. It's the largest such rise on the way back from the path's end.", "eV": {"r²SCAN+rVV10": 0.81, "HSE06-D3(BJ)": 0.83, "rev-vdW-DF2": 0.66, "RPBE": 0.64}, "agreement": "The slab's 3 methods with dispersion span 0.17 eV, or 21% of r²SCAN+rVV10's value.", "zero_point_term_to_add_eV": {"r²SCAN+rVV10": -0.1}}, {"quantity": "reaction energy", "definition": "The energy of the path's end less that of the surface before the step. It's negative where the step releases energy. The product is the minimum in which this path ends, relaxed again from a start with unpaired spins, and may not be the lowest.", "eV": {"r²SCAN+rVV10": 0.35, "HSE06-D3(BJ)": 0.48, "rev-vdW-DF2": 0.66, "RPBE": 0.73}, "agreement": "The slab's 3 methods with dispersion agree on the sign, and span 0.31 eV, or 89% of r²SCAN+rVV10's value. RPBE, without dispersion, has the same sign as r²SCAN+rVV10.", "zero_point_term_to_add_eV": {"r²SCAN+rVV10": -0.01}}, {"quantity": "reaction energy to the lowest product found", "definition": "The same equation's energy, to the lowest product of a separate search over sites and conformers, which was built by rule and relaxed by DFT. No path to that product was calculated. This case's series take this value. Its route or site, before it relaxed: the group's P atom bridges to a Ge atom of the next dimer along the row, and what it loses takes that dimer's other atom. In it Ge15 is bonded to Si27, P146, Si31 and Ge16; Ge16 is bonded to H147, Si28, Si32 and Ge15; P146 is bonded to H148, Ge15 and Ge11; H147 is bonded to Ge16.", "eV": {"r²SCAN+rVV10": -0.05, "HSE06-D3(BJ)": 0.03, "rev-vdW-DF2": 0.07, "RPBE": 0.14}, "agreement": "The slab's 3 methods with dispersion disagree on the sign, and span 0.12 eV. RPBE, without dispersion, has the opposite sign to r²SCAN+rVV10."}], "rate_constants": {"about": "log₁₀ of rates in s⁻¹ over one saddle at one site, by harmonic transition-state theory. Each takes its method's energies, and r²SCAN+rVV10's quantum vibrations of the atoms that the zero-point terms cover, with those under 50 cm⁻¹ raised to that. The spread is that of the methods with dispersion. It isn't the whole error, since tunnelling, other paths, anharmonic motion and the other atoms' entropy are left out. None is given where a barrier is too low for the theory, or from a molecule that the method binds by under 3kT. They haven't been checked against measurements, and aren't rates of growth or etching.", "tables": [{"of": "From the surface before the step over saddle 1.", "rates": [{"celsius": 400, "log10_per_second": {"r²SCAN+rVV10": 4.5, "HSE06-D3(BJ)": 3.4, "rev-vdW-DF2": 3.4, "RPBE": 3.0}, "spread_in_decades": 1.1}, {"celsius": 600, "log10_per_second": {"r²SCAN+rVV10": 6.4, "HSE06-D3(BJ)": 5.5, "rev-vdW-DF2": 5.5, "RPBE": 5.2}, "spread_in_decades": 0.9}, {"celsius": 800, "log10_per_second": {"r²SCAN+rVV10": 7.6, "HSE06-D3(BJ)": 6.9, "rev-vdW-DF2": 6.8, "RPBE": 6.6}, "spread_in_decades": 0.8}, {"celsius": 1000, "log10_per_second": {"r²SCAN+rVV10": 8.4, "HSE06-D3(BJ)": 7.8, "rev-vdW-DF2": 7.8, "RPBE": 7.6}, "spread_in_decades": 0.6}]}, {"of": "Backwards from the path's end over saddle 1.", "rates": [{"celsius": 400, "log10_per_second": {"r²SCAN+rVV10": 8.0, "HSE06-D3(BJ)": 7.9, "rev-vdW-DF2": 9.2, "RPBE": 9.3}, "spread_in_decades": 1.3}, {"celsius": 600, "log10_per_second": {"r²SCAN+rVV10": 9.3, "HSE06-D3(BJ)": 9.2, "rev-vdW-DF2": 10.2, "RPBE": 10.3}, "spread_in_decades": 1.0}, {"celsius": 800, "log10_per_second": {"r²SCAN+rVV10": 10.1, "HSE06-D3(BJ)": 10.1, "rev-vdW-DF2": 10.9, "RPBE": 11.0}, "spread_in_decades": 0.8}, {"celsius": 1000, "log10_per_second": {"r²SCAN+rVV10": 10.7, "HSE06-D3(BJ)": 10.6, "rev-vdW-DF2": 11.3, "RPBE": 11.4}, "spread_in_decades": 0.7}]}]}, "states": {"about": "All of these are r²SCAN+rVV10's, unless a key names another method. An atom's number is its place in the cell, and a bonded neighbour is any atom within about 1.3 times the sum of the covalent radii, which at a saddle can be a mere contact. Energies count from the surface before the step, with any arriving gas far away. An imaginary wavenumber is from DFT's curvature along a direction that the optimiser's model gave, so its size is a lower limit. Stiff vibrations are the harmonic ones above 1300 cm⁻¹, of the atoms around the reacting bonds alone. Bader's charges are left out where their basins were doubtful, and on a slab with covalent bonds between like atoms, where their signs can mislead. Löwdin's are on another scale, and are too positive by the electrons that their orbitals miss, as their mean shows. Atoms' moments are Hirshfeld's. A slab's gap and edges are those of the whole thin slab at its k-points, surface states and underside included, so they aren't the material's own. Those points omit Γ, so they can overstate even the slab's gap, and serve only to compare states. The dipole is the whole cell's, and is positive where its positive end is on top.", "in_order": [{"state": "the surface before the step", "is": "a minimum", "energy_eV": 0.0, "lengths_Å": {"H148–Ge7": 4.38, "P146–Ge15": 4.41, "P146–H148": 1.43}, "stiff_vibrations_per_cm": [2337, 2358], "bonded_neighbours_Å": {"Ge7": "Si19 2.45, Si23 2.46, Ge8 2.50", "Ge15": "Si31 2.45, Si27 2.46, Ge16 2.50", "P146": "H147 1.42, H148 1.43, Ge11 2.34", "H148": "P146 1.43"}, "loewdin_charges_e": {"Ge7": -0.15, "Ge15": -0.16, "P146": 0.01, "H148": 0.04, "mean of all atoms": 0.04}, "gap_eV": {"r²SCAN+rVV10": 0.9, "HSE06-D3(BJ)": 1.31}, "band_edges_from_the_vacuum_eV": {"r²SCAN+rVV10": {"highest_filled": -5.36, "lowest_empty": -4.46}, "HSE06-D3(BJ)": {"highest_filled": -5.52, "lowest_empty": -4.21}}, "dipole_e_Å": -0.09}, {"state": "the path's start", "is": "a minimum", "energy_eV": 0.0, "lengths_Å": {"H148–Ge7": 3.3, "P146–Ge15": 4.15, "P146–H148": 1.42}}, {"state": "saddle 1", "is": "a saddle", "energy_eV": 1.16, "lengths_Å": {"H148–Ge7": 1.69, "P146–Ge15": 5.14, "P146–H148": 1.97}, "angles_deg": {"P146–H148–Ge7": 141, "H148–P146–Ge15": 139}, "imaginary_wavenumber_per_cm": 947, "stiff_vibrations_per_cm": [2325], "bonded_neighbours_Å": {"Ge7": "H148 1.69, Si23 2.38, Si19 2.41, Ge8 2.50", "Ge15": "Si31 2.45, Si27 2.46, Ge16 2.50", "P146": "H147 1.43, Ge11 2.34", "H148": "Ge7 1.69"}, "loewdin_charges_e": {"Ge7": 0.04, "Ge15": -0.15, "P146": 0.02, "H148": -0.01, "mean of all atoms": 0.04}, "moments_muB": {"cell": -2.0, "Ge8": -0.56, "P146": -0.52, "Ge7": -0.23}, "gap_eV": {"r²SCAN+rVV10": 0.66, "HSE06-D3(BJ)": 1.03}, "dipole_e_Å": -0.09}, {"state": "intermediate 1", "is": "a minimum", "energy_eV": 0.68, "lengths_Å": {"H148–Ge7": 1.53, "P146–Ge15": 4.25, "P146–H148": 3.95}}, {"state": "saddle 2", "is": "a saddle", "energy_eV": 0.83, "lengths_Å": {"H148–Ge7": 1.53, "P146–Ge15": 2.89, "P146–H148": 5.2}, "angles_deg": {"P146–H148–Ge7": 93, "H148–P146–Ge15": 139}, "imaginary_wavenumber_per_cm": 79, "stiff_vibrations_per_cm": [2069, 2321], "bonded_neighbours_Å": {"Ge7": "H148 1.53, Si23 2.39, Si19 2.39, Ge8 2.50", "Ge15": "Si27 2.42, Si31 2.50, Ge16 2.51, P146 2.89", "P146": "H147 1.43, Ge11 2.34, Ge15 2.89", "H148": "Ge7 1.53"}, "loewdin_charges_e": {"Ge7": 0.06, "Ge15": -0.08, "P146": -0.03, "H148": -0.01, "mean of all atoms": 0.04}, "moments_muB": {"cell": 0.0, "Ge8": -0.54, "P146": 0.46, "Ge3": 0.11}, "gap_eV": {"r²SCAN+rVV10": 0.47, "HSE06-D3(BJ)": 0.75}, "dipole_e_Å": -0.09}, {"state": "the path's end", "is": "a minimum", "energy_eV": 0.35, "lengths_Å": {"H148–Ge7": 1.53, "P146–Ge15": 2.46, "P146–H148": 5.83}, "stiff_vibrations_per_cm": [2068, 2315], "bonded_neighbours_Å": {"Ge7": "H148 1.53, Si23 2.40, Si19 2.40, Ge8 2.50", "Ge15": "Si27 2.36, Si31 2.45, P146 2.46, Ge16 2.50", "P146": "H147 1.43, Ge15 2.46, Ge11 2.46", "H148": "Ge7 1.53"}, "loewdin_charges_e": {"Ge7": 0.06, "Ge15": 0.04, "P146": -0.01, "H148": -0.01, "mean of all atoms": 0.04}, "moments_muB": {"cell": 0.0, "Ge8": 0.55, "Ge16": -0.54}, "gap_eV": {"r²SCAN+rVV10": 0.72, "HSE06-D3(BJ)": 1.08}, "dipole_e_Å": -0.07}]}, "structures": {"about": "Positions in Å of the reacting groups and the atoms that hold them, with the vacuum along +z. The slab is periodic in its plane, so two bonded atoms may be printed a cell apart. The minima and saddles are r²SCAN+rVV10's.", "the path's start": "Ge7 8.15 3.86 15.40; Ge8 10.52 3.80 14.63; Ge11 8.27 7.69 15.00; Ge15 8.15 11.51 15.40; Ge16 10.52 11.58 14.63; Si19 7.75 2.05 13.80; Si23 7.78 5.68 13.79; Si27 7.79 9.69 13.79; Si31 7.75 13.32 13.80; P146 7.53 7.83 17.21; H147 6.16 7.80 16.83; H148 7.58 6.42 17.41", "saddle 1": "Ge7 8.38 3.98 15.02; Ge8 10.87 3.85 14.99; Ge11 8.33 7.60 15.02; Ge15 8.16 11.51 15.43; Ge16 10.53 11.57 14.64; Si19 7.73 1.98 13.84; Si23 7.83 5.78 13.56; Si27 7.77 9.66 13.87; Si31 7.75 13.32 13.82; P146 7.61 6.67 17.04; H147 6.26 6.57 16.58; H148 7.87 4.83 16.38", "saddle 2": "Ge7 8.37 3.83 15.06; Ge8 10.88 3.82 15.01; Ge11 8.35 7.81 15.02; Ge15 8.16 11.30 15.32; Ge16 10.56 11.56 14.64; Si19 7.76 1.93 13.75; Si23 7.75 5.79 13.85; Si27 7.83 9.64 13.59; Si31 7.71 13.29 13.89; P146 7.72 8.96 16.96; H147 6.36 9.05 16.54; H148 7.81 3.78 16.49", "the path's end": "Ge7 8.37 3.86 15.08; Ge8 10.88 3.83 15.03; Ge11 8.38 7.94 15.01; Ge15 8.39 11.24 15.01; Ge16 10.88 11.50 15.00; Si19 7.76 1.95 13.77; Si23 7.74 5.85 13.90; Si27 7.87 9.59 13.40; Si31 7.71 13.32 13.92; P146 7.71 9.59 16.71; H147 6.36 9.59 16.24; H148 7.82 3.77 16.51"}, "notes_on_the_results": {"doubts": ["A further relaxation, which began with an unpaired electron on each lone dangling bond, lowered the path's end by 0.15 eV in r²SCAN+rVV10, and the values use that form. The way to it wasn't calculated, and any other state with two such bonds may be too high by about as much.", "The total spin changes between the path's start and saddle 1. The crossing between the spin states wasn't calculated, and may lie higher or slow the step.", "The total spin changes between saddle 1 and intermediate 1. The crossing between the spin states wasn't calculated, and may lie higher or slow the step."]}, "run_times": ["relaxations with the learned potential PET-MAD and D3(BJ) (148 atoms): 65 s on 8 vCPUs (AMD EPYC).", "r²SCAN+rVV10 relaxation in our DFT code, with the learned potential PET-MAD choosing the steps, 10 runs (148 to 150 atoms): 55 to 274 s each on 16 vCPUs (AMD EPYC, Intel Xeon).", "r²SCAN+rVV10 single point in our DFT code, with a search for lower electronic states, 20 runs (148 atoms): 90 to 540 s each on 16 vCPUs (AMD EPYC, Intel Xeon).", "search for the step's paths with the learned potential PET-MAD and D3(BJ) (148 atoms): 5,178 s on 16 vCPUs (AMD EPYC).", "r²SCAN+rVV10 search for saddles and their ends in our DFT code, with the learned potential PET-MAD choosing the steps, 2 runs (148 atoms): 6,489 to 10,980 s each on 16 vCPUs (AMD EPYC).", "rev-vdW-DF2 single point in our DFT code, with a search for lower electronic states, 2 runs (148 atoms): 101 to 111 s each on 16 vCPUs (AMD EPYC, Intel Xeon).", "RPBE single point in our DFT code, with a search for lower electronic states, 2 runs (148 atoms): 81 to 94 s each on 16 vCPUs (AMD EPYC, Intel Xeon).", "HSE06-D3(BJ) single point in our DFT code, with a search for lower electronic states (148 atoms): 30 s on one H200.", "rev-vdW-DF2 single points on 3 structures in our DFT code, with a search for lower electronic states (148 atoms): 749 s on 16 vCPUs (AMD EPYC).", "RPBE single points on 3 structures in our DFT code, with a search for lower electronic states (148 atoms): 516 s on 16 vCPUs (AMD EPYC).", "HSE06-D3(BJ) single points on 3 structures in our DFT code, with a search for lower electronic states (148 atoms): 2,085 s on 16 vCPUs (AMD EPYC).", "r²SCAN+rVV10 force constants by finite differences in our DFT code, 4 runs (148 atoms): 1,402 to 3,904 s each on 16 vCPUs (AMD EPYC).", "search for the lowest product with the learned potential PET-MAD and D3(BJ) (148 atoms): 594 s on 16 vCPUs (AMD EPYC).", "HSE06-D3(BJ) single point in our DFT code, with a search for lower electronic states (148 atoms): 773 s on 16 vCPUs (AMD EPYC)."]}